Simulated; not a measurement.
{"formula": "Tl2CdSnSe4", "space_group": "I-42m", "property": "relaxed structure and ground state", "method": {"name": "PBE+D3", "program": "dft", "in_general": "The crystal is relaxed with density functional theory in a plane-wave PAW code, using PBE+D3, with spin. That is PBE, a GGA functional, with the D3(BJ) correction for dispersion forces. DFT starts from a learned potential's guess (PET-MAD or PET-OMat) where that lies near the starting structure, and from the starting structure too where the guess goes far. A few collinear magnetic orders are tried wherever a moment survives, and the relaxation keeps the starting symmetry unless such an order lowers it. All this is at 0 K, for perfectly ordered crystals, without zero-point energy, spin–orbit coupling or a Hubbard U.", "caveats": ["Spin–orbit coupling, which is left out, may narrow or close this gap. In our tests on 202 insulators with thallium, pooled over methods from PBE and r²SCAN to hybrids and G₀W₀, it took 0.15 eV off the gap in the median, and up to 1.0."]}, "structure": {"cell": {"a": 8.013, "c": 6.883}, "sites": [["Tl", "4c", 0, 0.5, 0], ["Cd", "2a", 0, 0, 0], ["Sn", "2b", 0, 0, 0.5], ["Se", "8i", 0.1764, 0.1764, 0.2644]], "relaxed_in": "PBE+D3", "starting_structure": "a calculated one, made by putting other elements into a structure from the Materials Project or the Crystallography Open Database and relaxing it with the learned potential PET-OMat", "before_relaxation": {"space_group": "I-42m", "cell": {"a": 8.253, "c": 7.038}, "sites": [["Tl", "4c", 0, 0.5, 0], ["Cd", "2a", 0, 0, 0], ["Sn", "2b", 0, 0, 0.5], ["Se", "8i", 0.1704, 0.1704, 0.2661]]}}, "values": {"volume_Å3_per_atom": 27.62, "density_g_per_cm3": 7.18, "formation_energy_eV_per_atom": -0.447, "band_gap_eV": 0.55, "least_direct_gap_eV": 0.55, "magnetic_order": "none"}, "notes_on_the_results": {"notes": ["Relaxed Tl₂CdSnSe₄: space group I-42m, 8 atoms in the primitive cell, 27.62 Å³ per atom, 7.18 g/cm³", "Neighbours: Tl has 8 Se (4 at 3.37 and 4 at 3.47 Å) and 2 Tl at 3.44 Å. Cd has 4 Se at 2.70 Å [CdSe₄ tetrahedron, angles 95 to 117°]. Sn has 4 Se at 2.57 Å [SnSe₄ tetrahedron, angles 102 to 113°]. Se has 1 Sn at 2.57 Å, 1 Cd at 2.70 Å (Sn–Se–Cd 81°) and 4 Tl (2 at 3.37 and 2 at 3.47 Å). The shortest Cd–Sn distance is 3.44 Å.", "Formation energy: −0.447 eV per atom, from hcp Tl (space group P6_3/mmc), hcp Cd (space group P6_3/mmc), white Sn (space group I4_1/amd; PBE+D3 puts this form 49 meV per atom lower than grey Sn) and trigonal Se (space group P3_121).", "Magnetism: no moments survive from a start with parallel spins.", "Band gap (PBE+D3): 0.55 eV, direct, at the zone-boundary point k = (1, 0, 0). Spin–orbit coupling, which is left out, may narrow or close this gap. In our tests on 202 insulators with thallium, pooled over methods from PBE and r²SCAN to hybrids and G₀W₀, it took 0.15 eV off the gap in the median, and up to 1.0. Here k is in the reciprocal axes of the conventional cell."]}, "run_times": {"this_calculation": ["The learned potential PET-MAD, first guess at the structure, which DFT may not use (8 atoms): 13 s on 4 vCPUs (AMD EPYC).", "PBE+D3 single point, 2 runs (8 atoms): 9 s (6×6×6 k-mesh) and 10 s (45 k-points, spin-polarised) on 4 vCPUs (AMD EPYC).", "PBE+D3 relaxation, 2 runs (8 atoms): 15 s (192 k-points, 2 steps) and 16 s (5×5×5 k-mesh, 6 steps) on 4 vCPUs (AMD EPYC).", "PBE+D3 single point with band energies, 2 runs (8 atoms, 5×5×5 k-mesh): 8 s (bands at 3 k-points) and 29 s (bands at 59 k-points) on 4 vCPUs.", "s-dftd3, D3 dispersion energies at several volumes (8 atoms): 1 s on 4 vCPUs (AMD EPYC).", "Together these used 6.7 vCPU-minutes."]}}